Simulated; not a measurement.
{"formula": "Ru2ZnSn", "space_group": "Fm-3m", "property": "optical response and colour of a metal", "method": {"name": "r²SCAN", "program": "our DFT code", "known_error": "In our tests on 21 metals, its reflectance near 633 nm missed the measured one by 4 percentage points in the median, but by 19 to 28 in copper, TiN and AuAl₂, and in an earlier test by 38 in VN."}, "notes": ["The spectrum is that of independent particles, without local fields or spin–orbit coupling. The free electrons' damping isn't calculated, but taken as 0.1 eV. The transitions between bands are smeared by 0.1 eV, and their lifetimes, which would smooth peaks and dips, are left out.", "A reflectance is a flat surface's at normal incidence, and the colour is that of its mirror reflection in daylight. They and ε are means over polarisations. The film is free-standing and has that mean ε, and the sunlight is AM1.5G. The sphere is far smaller than the wavelength, and a value for a range is a mean over photon energy. The dip is the lowest clear local minimum from 390 to 750 nm, and its place is only rough.", "These are the figures of the magnetic order that is given, and can change much with that order. The plasma energy and colour can be far off if the moments are false.", "The lowest plasmon is taken as the first energy at which ε₁ rises through zero with an ε₂ under 2, or under 5 if that zero is sharp. The strongest peak of energy loss can lie far higher. Over 8 eV ε₁ often grazes zero, so the plasmon can be many eV wide, and another zero could have counted. Its energy hasn't been tested against measurement."], "caution": "The crystal's structure or ground state is in some doubt; see the notes after the results.", "structure": {"cell": {"a": 6.202}, "sites": [["Ru", "8c", 0.25, 0.25, 0.25], ["Zn", "4a", 0, 0, 0], ["Sn", "4b", 0.5, 0.5, 0.5]], "relaxed_in": "r²SCAN", "starting_structure": "a calculated one from the Alexandria database"}, "values": {"unscreened_plasma_energy_of_free_electrons_eV": 6.66, "lowest_plasmon_eV": 18.09, "interband_onset_eV": null, "reflectance_percent": {"450 nm": 45, "550 nm": 45, "633 nm": 34, "650 nm": 31}, "permittivity_at_633_nm": {"ε1": 6.1, "ε2": 8.9}, "dip_in_reflectance": {"wavelength_nm": 690, "reflectance_percent": 27}, "interband_ε2": {"0.5 eV": 30, "0.75 eV": 12, "1 eV": 4.5, "1.25 eV": 2.7, "1.5 eV": 3.1, "2 eV": 9.5, "3 eV": 9.9, "5 eV": 4.0}, "colour_CIELAB": {"L*": 72, "a*": -8, "b*": -1, "C*": 8}, "sunlight_absorbed_by_an_opaque_piece_percent": 39, "daylight_through_a_10_nm_film_percent": 32, "absorption_of_a_small_sphere_in_water_um2_per_um3": {"400 to 700 nm": 17, "700 to 1350 nm": 12}, "mean_interband_ε2_from_800_to_2500_nm": 8.5}, "ground_state": {"method": "r²SCAN", "program": "our DFT code", "energy_above_hull_meV_per_atom": 74, "magnetic_order": "ferromagnetic", "kind_of_order_is_decided_in_this_method": false}, "repeats": [{"of": "a metal's optical spectrum", "report": ["Where the record gives no value, any figure that this repeat has for it isn't a value either.", "Optical spectrum by independent particles, in VASP with r²SCAN, on the structure that r²SCAN relaxed in our DFT code, without local fields or spin–orbit coupling. It takes from our DFT code what the highest bands add to ε₁. The free electrons' damping isn't calculated, but taken as 0.1 eV. VASP smears the transitions by 0.16 eV, against 0.1 in our DFT code, so more of the lowest ones' absorption can show at 0.5 eV.", "The free electrons' plasma energy is 6.63 eV. The mean ε₁ first rises through zero at 1.72 eV, but with an ε₂ of 5.5 that is too damped to count as a plasmon. The lowest zero that is sharp, or has little loss, is the plasmon at 19.81 eV.", "The transitions between bands give a mean ε₂ of 31 at 0.5 eV, 5.1 at 1 eV, 9.7 at 2 eV, 9.9 at 3 eV and 4.1 at 5 eV. Up to 8 eV, it has peaks of 14 at 2.3 eV and 9.9 at 6.3 eV. It is already over 1 at 0.3 eV, the lowest energy that is looked at, so no onset is given. A clear window, in which it stays under 1 just above the plasmon, is looked for only where the plasmon lies under 5 eV.", "At 633 nm (1.96 eV) the mean ε is 5.5 + 9.3i, which carries no surface plasmon at this wavelength, so that the quality −ε₁/ε₂ counts as 0, and a flat surface reflects 35%, as a mean over polarisations.", "It reflects 44% at 450 nm, 45% at 550 nm and 32% at 650 nm, with a dip to 29% at 689 nm. In daylight that is a lightness L* of 71, with a* = −7 (red is positive and green negative) and b* = −1 (yellow is positive and blue negative), for a chroma of 7.", "An opaque piece absorbs 40% of sunlight (AM1.5G), and a free film 10 nm thick would pass 32% of daylight.", "A sphere of it in water, far smaller than the wavelength, has a cross-section for absorption, in μm² for each μm³, of 17 from 400 to 700 nm and 12 from 700 to 1350 nm, as means over photon energy. Between 0.5 and 5 eV its most prominent peak is at 4.63 eV, where it is 64 and ε is −0.04 + 5.6i. The sphere's plasmon needs ε₁ near −3.5 and a small ε₂.", "From 800 to 2500 nm the transitions between bands give a mean ε₂ of 9.1. Within that range their ε₂ is 31 at 0.5 eV, 13 at 0.75 eV, 5.1 at 1 eV, 3.1 at 1.25 eV and 3.4 at 1.5 eV.", "These values are from the mean of the spectra on several k-meshes, whose plasma energies are 6.6, 6.6 and 6.6 eV."]}], "notes_on_the_results": {"notes": ["The mean ε₁ first rises through zero at 1.73 eV, but with an ε₂ of 5.1 that is too damped to count as a plasmon. The lowest zero that is sharp, or has little loss, is the plasmon at 18.09 eV.", "Up to 8 eV, the mean ε₂ of the transitions between bands has local peaks of 15 at 2.3 eV, 12 at 3.5 eV and 10 at 6.4 eV. It is already over 1 at 0.3 eV, the lowest energy that is looked at, so no onset is given. A clear window, in which it stays under 1 just above the plasmon, is looked for only where the plasmon lies under 5 eV.", "Between 0.5 and 5 eV, a small sphere of it in water absorbs with its most prominent peak at 4.66 eV, where its cross-section for each volume is 65 μm² per μm³ and ε is −0.06 + 5.5i. The sphere's plasmon needs ε₁ near −3.5 and a small ε₂.", "The remaining notes are on the crystal's structure and ground state.", "The magnetic order is undecided, since the lowest states are too close to rank with confidence. DFT often gives a metal weak moments that the real one lacks, so this one's may not be real."]}, "run_times": {"this_property": ["Our DFT code, r²SCAN single point with independent-particle optics (4 atoms, 15×15×15 k-mesh, 59 bands, k·p interpolation between the k-points, spin-polarised): 99 s on 4 vCPUs (Intel Xeon)."]}}